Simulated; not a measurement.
{"material": "amorphous C₅₀H₅₀ at 1.337 g/cm³", "family": "covalent amorphous films", "design": {"base": "C", "second": "H", "second_percent": 50, "third": null, "third_percent": 0, "fourth": null, "fourth_percent": 0, "packing": 60}, "nominal_atomic_percent": {"C": 50.0, "H": 50.0}, "method": "One cell of this glass, which learned potentials quenched from the melt and DFT then relaxed. One cell's values scatter about the glass's. Springs hindered gas molecules from forming while it was hot, and where there is Si they also hinder any O from bonding to C or H. The density is an input. So fast a quench leaves far more dangling bonds than a real film has, and the composition may really crystallise or unmix. VASP then calculated the cells in r²SCAN+rVV10 at one k-point, without spin. A cell counts as relaxed if no force is over 0.15 eV/Å. A learned potential proposes how the ions follow a strain or a field, and directions in which it slides are pinned. That can leave one cell's modulus a fifth too high. The moduli are Voigt's averages, an upper bound. Neighbours are counted within 0.4 Å of the sum of their covalent radii but not across four-membered rings, and their means are over the atoms other than hydrogen. The mean bond length averages each kind of bond's median, and leaves out bonds to hydrogen. The formation energy is from the elements' crystals and molecules, whose runs had their own cutoff and k-meshes, with no correction. The electrons' responses are plain r²SCAN's. The spectrum is of independent electrons on a finer mesh, with the empty bands raised by HSE06's shift. The index is at 633 nm, from ε∞ in a finite field, with that spectrum's dispersion. A defect's absorption can pull a cell's index below √ε∞.", "check_against_measurements": {"summary": "Against measurements on deposited films, at their measured densities, this method's mean error, and its root-mean-square error in a change, were: Young's modulus 15% high and 31% (9 cases, and 4 with no value); index 31% high and 76% (10 cases, and 7 with no value); dielectric constant κ 4% low and 23% (13 cases, and 1 with no value). Over amorphous materials of all sorts, they were 1% high and 2% for 50 bond lengths, and 1% high and 13% for 53 coordination numbers. The index did no better than predicting no change. No formation energy or thermal conductivity was compared.", "properties": {"Young's modulus": {"bar": "missed, with an error in a change of 31%, against a bar of 22% and 143% for predicting no change", "least_change_taken_as_resolved": "37%"}, "dielectric constant κ": {"bar": "missed, with an error in a change of 23%, against a bar of 15% and 40% for predicting no change", "least_change_taken_as_resolved": "27%"}, "mean bond length": {"bar": "missed, with an error in a change of 2.7% among films, against a bar of 2% and 22% for predicting no change", "least_change_taken_as_resolved": "4%"}, "mean coordination number": {"bar": "missed, with an error in a change of 13% (15% among films), against a bar of 10% and 69% for predicting no change", "least_change_taken_as_resolved": "17%"}}, "failed": {"refractive index": "an error in a change of 76%, against a bar of 3.5% and 18% for predicting no change"}}, "atoms_in_the_cell": {"C": 76, "H": 76}, "density_g_per_cm3": 1.337, "youngs_modulus_gpa": 35.39, "mean_coordination": 3.342, "mean_bond_length_angstrom": 1.463, "formation_energy_ev_per_atom": 0.047, "pressure_gpa": 1.136, "bulk_modulus_gpa": 30.58, "shear_modulus_gpa": 13.537, "hse06_gap_between_levels_at_gamma_ev": 0.358, "failures": ["It gave no response to a field. Its gap in r²SCAN is under 0.25 eV, which is too narrow for a finite field."], "structure_from_the_learned_potential": {"cubic_cell_side_angstrom": 10.711, "positions_angstrom": {"C": [[4.391, 2.801, 5.677], [2.948, 0.7, 9.87], [0.501, 7.519, 6.131], [4.0, 7.975, 2.336], [8.621, 4.896, 6.798], [3.445, 10.17, 3.176], [10.299, 1.094, 4.228], [3.904, 4.751, 1.239], [9.182, 10.595, 2.489], [9.112, 7.229, 7.265], [7.933, 7.551, 7.909], [1.95, 10.607, 7.746], [4.551, 0.225, 5.286], [6.718, 10.341, 2.091], [4.279, 4.948, 4.271], [4.953, 4.043, 4.998], [4.362, 7.114, 1.354], [10.585, 5.882, 4.344], [4.363, 3.342, 1.448], [9.112, 0.939, 3.352], [4.788, 2.673, 7.157], [7.932, 1.793, 3.664], [6.412, 1.046, 1.705], [7.067, 2.165, 2.467], [9.204, 3.561, 6.712], [5.543, 1.292, 0.687], [7.755, 8.693, 8.654], [9.83, 1.436, 5.643], [9.179, 2.774, 5.62], [10.526, 9.817, 10.531], [10.687, 6.094, 5.851], [5.26, 8.671, 8.741], [4.439, 7.521, 3.622], [4.901, 5.839, 1.86], [8.377, 8.484, 1.658], [0.536, 2.363, 10.271], [4.116, 9.341, 9.079], [2.265, 4.776, 8.434], [4.593, 1.528, 4.884], [0.035, 2.02, 7.931], [6.225, 2.254, 7.405], [3.412, 9.242, 2.17], [1.111, 7.657, 0.112], [4.208, 9.867, 4.364], [9.845, 3.099, 7.961], [6.267, 5.445, 1.226], [4.598, 8.5, 4.591], [7.512, 6.114, 1.794], [1.971, 1.369, 3.868], [2.535, 0.582, 2.955], [4.112, 10.57, 9.784], [10.336, 8.072, 7.265], [8.448, 3.075, 4.349], [10.616, 8.479, 0.458], [6.21, 5.684, 10.423], [9.691, 7.959, 1.269], [4.923, 2.591, 0.492], [1.037, 0.248, 6.651], [4.941, 6.068, 3.473], [6.507, 10.327, 9.932], [5.356, 0.251, 10.363], [8.119, 9.86, 1.971], [0.685, 2.075, 3.675], [1.935, 0.771, 8.95], [0.149, 1.247, 6.72], [7.397, 7.576, 1.932], [4.937, 5.368, 9.768], [9.365, 6.012, 6.577], [0.835, 1.714, 9.069], [9.617, 3.749, 9.176], [2.571, 4.792, 9.862], [6.518, 9.205, 9.094], [3.794, 5.011, 10.459], [7.892, 9.064, 5.162], [10.266, 3.338, 10.33], [1.999, 7.555, 6.384]], "H": [[6.318, 2.875, 2.822], [7.456, 0.005, 10.278], [0.903, 7.022, 9.957], [10.146, 10.101, 2.441], [4.226, 7.333, 0.307], [4.567, 1.67, 3.814], [4.104, 1.968, 7.64], [7.288, 1.269, 4.394], [10.12, 9.137, 7.159], [9.106, 3.559, 3.618], [7.747, 5.663, 2.77], [6.407, 1.215, 7.127], [8.931, 4.585, 9.21], [6.486, 2.356, 8.46], [6.022, 4.191, 5.12], [0.065, 0.115, 4.249], [2.225, 7.271, 7.413], [7.719, 9.39, 6.184], [6.048, 9.678, 1.554], [0.828, 6.123, 3.866], [5.993, 6.049, 3.771], [4.275, 2.954, 2.453], [6.458, 6.742, 10.238], [0.669, 5.35, 6.256], [4.896, 5.46, 8.69], [1.4, 6.992, 0.925], [6.478, 7.937, 2.362], [10.327, 4.859, 4.095], [0.291, 8.109, 5.231], [3.18, 8.89, 8.8], [0.487, 2.275, 2.622], [6.918, 2.867, 6.838], [2.904, 9.485, 1.247], [1.97, 8.273, 10.564], [0.596, 10.468, 0.216], [10.711, 9.762, 9.46], [7.351, 9.705, 4.482], [2.924, 4.896, 1.704], [3.2, 4.84, 4.156], [8.952, 9.109, 4.924], [7.033, 5.146, 9.935], [4.725, 10.664, 6.326], [9.575, 10.311, 10.702], [5.183, 7.754, 8.174], [2.962, 1.447, 10.652], [7.646, 3.786, 4.53], [6.401, 10.258, 3.143], [5.086, 8.271, 5.535], [10.047, 3.821, 0.566], [4.91, 2.959, 10.183], [0.138, 7.963, 8.231], [3.298, 2.944, 5.666], [1.083, 10.318, 5.781], [6.397, 4.38, 1.392], [2.994, 5.29, 7.81], [2.43, 8.535, 6.199], [0.644, 3.017, 4.224], [1.087, 2.105, 0.455], [8.346, 5.848, 1.14], [7.082, 6.9, 7.742], [1.69, 9.583, 8.048], [4.604, 3.635, 7.635], [2.965, 10.51, 7.357], [2.297, 1.299, 4.893], [1.748, 4.576, 10.526], [9.037, 0.699, 5.868], [9.91, 6.965, 1.644], [2.206, 3.743, 8.062], [9.828, 6.545, 3.922], [7.544, 8.039, 5.052], [1.273, 5.195, 8.254], [8.623, 9.294, 8.888], [7.697, 5.001, 7.36], [7.691, 2.735, 1.766], [2.132, 0.614, 1.945], [2.522, 6.859, 5.727]]}}, "structure_relaxed_by_dft": {"cubic_cell_side_angstrom": 10.711, "positions_angstrom": {"C": [[4.429, 2.814, 5.686], [2.915, 0.68, 9.909], [0.481, 7.539, 6.105], [4.042, 7.992, 2.322], [8.635, 4.885, 6.816], [3.457, 10.179, 3.192], [10.306, 1.069, 4.239], [3.902, 4.784, 1.222], [9.183, 10.581, 2.484], [9.115, 7.232, 7.282], [7.937, 7.559, 7.913], [1.938, 10.582, 7.77], [4.547, 0.235, 5.311], [6.706, 10.342, 2.113], [4.335, 4.937, 4.234], [5.001, 4.062, 5.013], [4.444, 7.152, 1.32], [10.535, 5.927, 4.307], [4.314, 3.353, 1.423], [9.109, 0.914, 3.36], [4.8, 2.68, 7.174], [7.936, 1.794, 3.676], [6.395, 1.052, 1.717], [7.074, 2.172, 2.478], [9.2, 3.54, 6.716], [5.521, 1.297, 0.7], [7.756, 8.695, 8.682], [9.834, 1.42, 5.649], [9.209, 2.775, 5.612], [10.541, 9.768, 10.535], [10.668, 6.108, 5.817], [5.255, 8.669, 8.754], [4.48, 7.531, 3.602], [4.941, 5.841, 1.831], [8.373, 8.48, 1.621], [0.472, 2.316, 10.307], [4.103, 9.334, 9.089], [2.243, 4.78, 8.406], [4.632, 1.531, 4.9], [0.002, 1.985, 7.956], [6.24, 2.258, 7.426], [3.433, 9.253, 2.173], [1.133, 7.615, 0.14], [4.21, 9.866, 4.383], [9.798, 3.056, 7.983], [6.283, 5.425, 1.187], [4.615, 8.503, 4.589], [7.525, 6.094, 1.755], [1.981, 1.405, 3.876], [2.529, 0.583, 2.976], [4.084, 10.554, 9.818], [10.363, 8.06, 7.289], [8.49, 3.079, 4.332], [10.632, 8.435, 0.468], [6.209, 5.758, 10.406], [9.696, 7.938, 1.289], [4.915, 2.606, 0.484], [1.068, 0.257, 6.648], [4.989, 6.062, 3.44], [6.491, 10.341, 9.944], [5.333, 0.245, 10.386], [8.116, 9.843, 1.957], [0.672, 2.071, 3.682], [1.909, 0.75, 8.981], [0.155, 1.231, 6.726], [7.367, 7.561, 1.842], [4.944, 5.417, 9.744], [9.362, 6.01, 6.582], [0.796, 1.685, 9.096], [9.551, 3.703, 9.201], [2.579, 4.75, 9.845], [6.513, 9.21, 9.106], [3.786, 5.043, 10.433], [7.858, 9.08, 5.199], [10.194, 3.287, 10.363], [1.991, 7.58, 6.281]], "H": [[6.353, 2.914, 2.827], [7.443, 0.037, 10.274], [0.951, 7.004, 9.958], [10.153, 10.092, 2.423], [4.331, 7.385, 0.272], [4.592, 1.674, 3.825], [4.109, 1.968, 7.645], [7.298, 1.287, 4.42], [10.158, 9.135, 7.227], [9.156, 3.536, 3.586], [7.744, 5.674, 2.752], [6.42, 1.214, 7.15], [8.871, 4.545, 9.241], [6.51, 2.364, 8.481], [6.062, 4.248, 5.186], [0.077, 0.092, 4.259], [2.275, 7.251, 7.286], [7.603, 9.374, 6.215], [6.023, 9.68, 1.589], [0.763, 6.211, 3.814], [6.044, 6.045, 3.741], [4.181, 2.95, 2.422], [6.404, 6.86, 10.344], [0.666, 5.358, 6.197], [4.918, 5.465, 8.658], [1.4, 6.93, 0.949], [6.452, 7.917, 2.288], [10.304, 4.902, 4.028], [0.223, 8.147, 5.224], [3.17, 8.874, 8.805], [0.472, 2.267, 2.623], [6.929, 2.869, 6.845], [2.93, 9.496, 1.246], [2.003, 8.237, 10.631], [0.57, 10.437, 0.273], [0.082, 9.713, 9.475], [7.394, 9.763, 4.5], [2.928, 4.966, 1.694], [3.263, 4.785, 4.074], [8.94, 9.105, 5.066], [7.062, 5.32, 9.868], [4.692, 10.68, 6.36], [9.566, 10.237, 10.646], [5.183, 7.751, 8.179], [2.922, 1.421, 10.701], [7.701, 3.813, 4.505], [6.426, 10.276, 3.175], [5.08, 8.263, 5.545], [9.959, 3.764, 0.602], [4.962, 2.986, 10.174], [0.198, 7.897, 8.23], [3.331, 2.967, 5.652], [1.148, 10.347, 5.762], [6.401, 4.351, 1.302], [2.991, 5.281, 7.789], [2.408, 8.575, 6.122], [0.61, 3.018, 4.231], [1.012, 2.049, 0.498], [8.373, 5.818, 1.118], [7.074, 6.923, 7.718], [1.643, 9.557, 8.041], [4.609, 3.64, 7.66], [2.972, 10.462, 7.424], [2.338, 1.4, 4.894], [1.78, 4.442, 10.509], [9.022, 0.707, 5.893], [9.907, 6.957, 1.705], [2.115, 3.759, 8.014], [9.746, 6.582, 3.923], [7.497, 8.067, 5.015], [1.274, 5.27, 8.252], [8.63, 9.286, 8.934], [7.772, 4.983, 7.476], [7.726, 2.698, 1.761], [2.093, 0.575, 1.975], [2.485, 6.92, 5.562]]}}, "run_times": ["melt and quenches on learned NEPs in LAMMPS, and an anneal on PET-MAD-S 1.6, 6 runs (152 atoms): 7,470 to 9,000 s each on 4 vCPUs (AMD EPYC).", "r²SCAN+rVV10 relaxation in VASP, 4 runs (152 atoms): 888 to 2,367 s each on 16 vCPUs (AMD EPYC, Intel Xeon).", "a step, with no result, 3 runs: 76 to 2,284 s each on 16 vCPUs (AMD EPYC, Intel Xeon).", "r²SCAN+rVV10 elastic constants in VASP, 4 runs (152 atoms): 869 to 1,701 s each on 16 vCPUs (AMD EPYC, Intel Xeon).", "HSE06 levels in VASP, 3 runs (152 atoms): 109 to 944 s each on 16 vCPUs (AMD EPYC).", "r²SCAN optical spectrum in VASP, 3 runs (152 atoms): 436 to 809 s each on 16 vCPUs (AMD EPYC)."]}